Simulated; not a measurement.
{"formula": "Sr5Al2Sb6", "space_group": "Pnma", "property": "point defect", "of": {"defect": "C on Sb's site", "site": ["Sb", "8d", 0.1731, 0.5557, 0.1703]}, "method": {"name": "HSE06 supercell at one k-point, with the atoms held where r²SCAN+rVV10 left them after a search in PBEsol, and corrected for its size", "program": "VASP 6.6.1, with our DFT code for the band gap and the permittivities, and pydefect 0.10.1 for the correction"}, "notes": ["Charges from +1 to −1 were calculated, in a supercell of 52 atoms whose images lie 10.4 Å apart. There, at one mean-value k-point, away from Γ, VASP relaxed twelve defect structures with PBEsol, and then, with r²SCAN+rVV10, the best at each charge that the defect held. A relaxation stops, often at its first step in the second functional, once it is predicted to gain under 4 meV more in the first or 8 meV in the second, and that gain is counted. One that runs out of steps may have up to 50 meV left. The size correction (after Kumagai and Oba) uses a static permittivity of 16 to 21 by axis. Of three sites it is on the one that is lowest at a charge of −1, by 1.09 and 2.45 eV in PBEsol. Its other charges were started only there, and on another site its levels may differ. Of the five sites that Sb has, only three were calculated.", "Only the nearest neighbours are listed, so longer bonds may be left out.", "A shallow level's depth isn't the hybrid's own, since the model takes its mass and permittivity from the study in r²SCAN.", "The remaining notes are on the crystal's structure and ground state.", "Without spin–orbit coupling, a narrow gap in r²SCAN+rVV10 of a compound of Sb, Te, Hg or Tl can be too wide as well as too narrow."], "caution": "Some of these results are doubtful; see the notes after them.", "structure": {"cell": {"a": 12.142, "b": 10.366, "c": 13.404}, "sites": [["Sr", "4c", 0.1618, 0.25, 0.1862], ["Sr", "8d", 0.0804, 0.0257, 0.763], ["Sr", "8d", 0.1688, 0.0212, 0.4648], ["Al", "4c", 0.3114, 0.25, 0.799], ["Al", "4c", 0.4216, 0.25, 0.5665], ["Sb", "4c", 0.1491, 0.25, 0.9359], ["Sb", "4c", 0.3549, 0.25, 0.3779], ["Sb", "4c", 0.4542, 0.25, 0.1213], ["Sb", "4c", 0.5018, 0.25, 0.9095], ["Sb", "8d", 0.1731, 0.5557, 0.1703]], "relaxed_in": "r²SCAN+rVV10", "starting_structure": "a calculated one from the Materials Project"}, "values": {"host_band_gap_eV": 1.29, "stable_charges": [0, -1], "transition_levels": [{"charges": "0/-1", "above_valence_band_eV": 0.02, "below_conduction_band_eV": 1.27, "kind": "shallow acceptor"}]}, "ground_state": {"method": "r²SCAN+rVV10", "program": "our DFT code", "energy_above_hull_meV_per_atom": 0, "magnetic_order": "none"}, "notes_on_the_results": {"notes": ["VASP then ran HSE06 on three of the defect's structures and on the perfect cell, with the atoms held. Those are the states that were stable in r²SCAN or might become so, and the hybrid hasn't tested any other charge. The valence-band top is the perfect cell's highest level, moved by r²SCAN's step from its k-point to the true top, and the gap of 1.3 eV is HSE06's by our DFT code. These values leave out spin–orbit coupling, which narrows the ground state's gap by 0.07 eV.", "As the Fermi level rises through the gap, the defect's charge goes from 0 to −1. (0/−1) is shallow: no deeper state of its hole was found, and a hydrogen-like model with a calculated band mass of 0.49 free-electron masses binds it by roughly 0.021 eV. No positive state was found to be stable in the gap (though the crossing (+1/−1) lies only 0.11 eV inside the valence band).", "Counting from the valence-band top, the study from r²SCAN+rVV10's energies, in the same gap, has (0/−1) shallow, about 0.021 eV from the valence-band top by a hydrogen-like model.", "At a charge of −1, it has 2 Al at 2.01 Å and 2 Sr at 2.91 to 3.13 Å, where Sb had 2 Al at 2.66 to 2.70 Å and 2 Sr at 3.18 to 3.22 Å, and lies 0.3 Å off the site.", "In HSE06 some of the charge is in a band at a charge of 0, so that state is left out.", "These further numbers aren't settled. A state at a charge of 0 isn't counted, since some of the charge is in a band. If it is counted, then by HSE06's own states, at +1, 0 and −1, (0/−1) lies 0.02 eV inside the valence band. The energy of so spread a hole depends on the cell. At its one k-point, the perfect crystal's highest filled level lies 0.28 eV below the valence-band top, and the hole gains up to 0.08 eV by exchange with itself.", "Another form of this crystal is 2 meV per atom lower, so this one may be unstable to a distortion that this supercell can't hold."], "on_the_method": {"known_error": "Only two deep acceptors' levels were checked, which were 0.06 and 0.13 eV deeper than measured."}}, "run_times": {"this_property": ["Our DFT code, r²SCAN single point, 2 runs (52 atoms): 15 s (8 k-points) and 30 s (24 k-points) on 16 vCPUs (AMD EPYC).", "Our DFT code, r²SCAN single point with band energies, 4 runs (52 atoms): from 29 s (3×3×3 k-mesh, bands at 4 k-points) to 73 s (8 k-points, bands at 43 k-points) on 16 vCPUs (AMD EPYC), summing to 3.2 min.", "Our DFT code, HSE06 single point with band energies (52 atoms, 4 k-points, bands at 2 k-points): 38 min on 32 vCPUs (AMD EPYC).", "Our DFT code, r²SCAN DFPT Γ-point phonons, permittivity and Born charges with their ground state (52 atoms, 3×3×3 k-mesh, further k-points of its own for the field's response): 17 min on 16 vCPUs (AMD EPYC).", "pydefect, finite-size charge corrections, 13 runs: 2 to 3 s each on 4 vCPUs (AMD EPYC), summing to 34 s.", "Its runs, timed or not, include those on the perfect crystal, and the semilocal search for the defect's structures."]}}